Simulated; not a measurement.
{"step": "CH3C(CH)O* + O* → CH3C(C)O* + OH*", "face": "Cu(111)", "about": "Part of a network of reactions for the thermal atomic layer deposition of Cu on itself. The slab was cut from the crystal at rev-vdW-DF2's lattice (a = 3.608 Å), and is 6.2 Å thick, with its lowest 50% of atoms held. In rev-vdW-DF2's tests of this slab with Cl, CO and an adatom, a finer k-mesh than the energies' moved an energy of adsorption by up to 0.02 eV (1.4%), a wider cell (where the site was the same) by 0.03 eV (2.2%), and more held layers by 0.04 eV (3.0%), where the percentages are of those energies' mean size.", "method": "Plane-wave PAW DFT in our DFT code. rev-vdW-DF2 made the structures and vibrations, from starts that learned potentials proposed, and r²SCAN+rVV10, optB88-vdW and RPBE are single points on those structures. optB88-vdW is close kin to rev-vdW-DF2, so their agreement shows little, and RPBE has no dispersion, so it binds large fragments too weakly. A star marks what is adsorbed. Each fragment is alone in its cell on a clean face, where a film that grows is crowded and rough. Energies are electronic, with no zero-point energy unless they say so. The slab is Cu64, with its lowest 32 atoms held, in a cell of 0.90 nm² by 22.5 Å, with a dipole correction. Its k-mesh is 2×2 shifted for structures and 4×4 shifted for energies, which are extrapolated from a Gaussian smearing of 0.2 eV. Each energy had a search for lower electronic states. rev-vdW-DF2's also tested for a magnet, and the other methods have spin only where it found one. Wavenumbers are with the slab held still, so by the reduced mass the stretch of a bond to one of its atoms is too low, by up to about half where that atom is much the lighter. Reactants and products are each at their lowest found, and apart, from runs that aren't among those timed here. Atoms count as bonded within 1.22 times the sum of their covalent radii plus 0.1 Å, and hollows of different stacking aren't told apart.", "search": "The learned potential PET-MAD began 18 scans and 40 guesses with the bonds half made, and refined the lowest, which it also tried at 24 other places. Another learned potential climbed from 32 copies of the lowest tops. DFT tried 2 of the lowest paths, and a lower one may exist. Moves between sites and conformers are taken to be faster than the step. One calculator jumped between all these structures, which is the likely cause of any warning on its trajectory's energy.", "known_errors": ["Against 15 barriers of small molecules on Ru, Rh, Ir and NiAl, derived from measurements (three are those of functionals that match molecular beams, one of them RPBE), the mean absolute error was 0.41 eV (46% of the mean size) in rev-vdW-DF2, 0.50 (55%) in r²SCAN+rVV10, 0.35 (39%) in optB88-vdW and 0.16 (18%) in RPBE. On average rev-vdW-DF2 put the 7 from the gas 0.56 eV (77%) too low, the 5 splittings on the surface 0.29 eV (31%) too low and the 3 recombinations 0.28 eV (22%) too high. In rev-vdW-DF2, 29 differences between them of over 0.2 eV (0.87 on average) were 58% off, and 86% had the right sign. So rev-vdW-DF2 missed our pass mark (0.2 eV and 25%, with differences under 50% off and 85% right in sign). RPBE met it. Trends between faces are barely tested. No measured case had a halogen, a precursor or a large ligand, or was on Mo or a silicide.", "A random 162 steps were searched again on PET-MAD alone, about three times as hard and from another seed. In rev-vdW-DF2 its top was over 0.1 eV lower (about 14% of a typical barrier) in 24, and that much higher in 11. Only 10 of the lower ones were converged saddles that lead to the products, and those were at most 0.5 eV lower.", "As a test of the program alone, VASP made r²SCAN+rVV10 single points on the same structures for 1099 steps of smaller fragments without spin. Its barriers differed from our DFT code's by a mean 0.004 eV (0.6% of their mean size), and by at most 0.03."], "outcome": "The top is a saddle that was converged on DFT's forces, with a negative curvature along its mode. DFT relaxations from its two sides gave the structures before and after it. Those could stop at 0.05 eV/Å, so either may be a shelf and no true minimum.", "top_above_the_reactants_eV": {"rev-vdW-DF2": 1.23, "r²SCAN+rVV10": 1.34, "optB88-vdW": 1.28, "RPBE": 1.27, "range": "0.11 eV, 9% of their mean size (0.11 eV without RPBE)"}, "reaction_energy_eV": {"rev-vdW-DF2": 0.27, "r²SCAN+rVV10": 0.29, "optB88-vdW": 0.29, "RPBE": 0.28, "range": "0.02 eV, 7% of their mean size (0.02 eV without RPBE)", "signs": "agree"}, "rates": {"about": "By transition-state theory, at kT/h over the highest in free energy of the top and the two sides, with no tunnelling, diffusion or count of equivalent paths. Where two fragments meet, a constant is per site, and is to be multiplied by both coverages. The adsorbate's atoms vibrate harmonically on a rigid slab, with imaginary modes and those under 50 cm⁻¹ raised to that, which understates the entropy of what is loosely bound.", "°C": [200, 300, 400], "forward": {"rev-vdW-DF2_zero_point_change_to_the_top_eV": -0.16, "rev-vdW-DF2_prefactor_over_the_top_at_300_°C_per_s": "7.0e+12", "log10_rate_constant_per_s": {"rev-vdW-DF2": [1.4, 3.4, 4.9], "r²SCAN+rVV10": [0.2, 2.4, 4.0], "optB88-vdW": [0.8, 3.0, 4.5], "RPBE": [0.9, 3.0, 4.5], "range": [1.2, 1.0, 0.9], "range_without_RPBE": [1.2, 1.0, 0.9]}}, "backward": {"rev-vdW-DF2_zero_point_change_to_the_top_eV": -0.13, "rev-vdW-DF2_prefactor_over_the_top_at_300_°C_per_s": "2.7e+12", "log10_rate_constant_per_s": {"rev-vdW-DF2": [3.6, 5.1, 6.2], "r²SCAN+rVV10": [2.6, 4.3, 5.6], "optB88-vdW": [3.2, 4.9, 6.0], "RPBE": [3.2, 4.9, 6.0], "range": [1.0, 0.8, 0.6], "range_without_RPBE": [1.0, 0.8, 0.6]}}}, "in_rev-vdW-DF2": {"apart": {"CH3C(CH)O*": "C to 3 Cu; O to 1 Cu", "O*": "O to 3 Cu", "CH3C(C)O*": "C to 3 Cu; O to 1 Cu", "OH*": "O to 3 Cu"}, "along_the_path": {"before": {"eV_against_the_top_on_the_structures_mesh": -1.13, "parting_C1–H2_Å": 1.1, "forming_H2–O9_Å": 2.52, "bonded": "C to 2 Cu; O to 1 Cu; O to 3 Cu"}, "top": {"eV_against_the_top_on_the_structures_mesh": 0.0, "parting_C1–H2_Å": 1.43, "forming_H2–O9_Å": 1.26, "bonded": "C to 3 Cu; O to 1 Cu; O to 3 Cu"}, "after": {"eV_against_the_top_on_the_structures_mesh": -0.89, "parting_C1–H2_Å": 4.41, "forming_H2–O9_Å": 0.97, "bonded": "C to 3 Cu; O to 1 Cu; O to 3 Cu"}}, "at_the_top": {"bonds_to_the_slab_Å": {"C1–Cu(s)": [1.95, 2.04, 2.09], "O8–Cu(s)": [2.04], "O9–Cu(s)": [1.92, 1.97, 2.16]}, "own_bonds_Å": {"C1–C3": 1.43, "C3–C4": 1.51, "C4–H5": 1.1, "C4–H6": 1.1, "C4–H7": 1.1, "C3–O8": 1.29, "H2–O9": 1.26}, "bader_charge_e": -1.49, "bader_charges_e": {"C1": -0.64, "H2": 0.41, "C3": 0.75, "C4": 0.02, "H5": 0.04, "H6": 0.04, "H7": 0.02, "O8": -1.1, "O9": -1.02}, "work_function_eV": {"clean": 5.02, "with_it": 4.9}, "d_band_centre_of_the_bonded_atoms_when_clean_eV": -2.44, "largest_move_of_a_slab_atom_Å": 0.18, "wavenumbers_cm-1": "1595i 44 100 112 126 179 255 293 321 392 440 509 553 612 891 978 991 1026 1257 1302 1332 1345 1417 1424 2947 3010 3047", "structure_Å": "C1 0.00 0.00 1.31; H2 -0.70 1.21 1.64; C3 0.58 -0.87 2.28; C4 -0.11 -1.10 3.60; H5 -0.21 -2.18 3.77; H6 0.51 -0.69 4.41; H7 -1.10 -0.63 3.63; O8 1.72 -1.44 2.12; O9 -1.31 2.27 1.34; Cu(s) -1.55 0.57 0.03; Cu(s) -0.25 -1.54 0.00; Cu(s) 1.17 0.77 -0.05; Cu(s) 2.37 -1.50 0.18; Cu(s) -2.75 2.90 0.16; Cu(s) -0.11 3.01 0.05"}}, "run_times": ["a search for a fragment's poses with the learned potential PET-MAD (72 atoms): 489 s on 16 vCPUs (Intel Xeon).", "a search for a step's saddles with the learned potential PET-MAD (73 atoms): 650 s on 16 vCPUs (Intel Xeon).", "rev-vdW-DF2 search for a saddle and its ends in our DFT code, with the learned potential PET-MAD choosing the steps (73 atoms): 990 s on 16 vCPUs (Intel Xeon).", "rev-vdW-DF2 relaxation of a slab in our DFT code (64 atoms): 33 s on 16 vCPUs (AMD EPYC).", "rev-vdW-DF2 single point on a slab in our DFT code, with a search for lower electronic states, 3 runs (64 to 73 atoms): 61 to 339 s each on 16 vCPUs (AMD EPYC, Intel Xeon).", "r²SCAN+rVV10 single point on a slab in our DFT code, with a search for lower electronic states, 2 runs (64 to 73 atoms): 156 to 289 s each on 16 vCPUs (AMD EPYC).", "optB88-vdW single point on a slab in our DFT code, with a search for lower electronic states, 2 runs (64 to 73 atoms): 51 to 57 s each on 16 vCPUs (AMD EPYC, Intel Xeon).", "RPBE single point on a slab in our DFT code, with a search for lower electronic states, 2 runs (64 to 73 atoms): 42 to 159 s each on 16 vCPUs (AMD EPYC, Intel Xeon).", "searches for saddles and their ends with a learned potential, and not DFT (73 atoms): 24 s on one shared H100.", "rev-vdW-DF2 force constants of an adsorbate by finite differences in our DFT code, 2 runs (73 atoms): 453 to 874 s each on 16 vCPUs (AMD EPYC, Intel Xeon)."]}